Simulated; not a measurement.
{"material": "Pm-3m TiRu(100) on Ccce AuSn₄(010)", "family": "joints between two conductors", "design": {"substrate": "AuSn4", "film": "TiRu", "fit": 1}, "method": "One abrupt interface between two stoichiometric slabs in vacuum, at 0 K, with the film strained to the substrate. Indices are on the axes of each space group's standard setting. Each crystal was relaxed beforehand in r²SCAN+rVV10 in VASP. The learned potential PET-MAD ranked its faces and endings, and with D3 chose the arrangement, and but for magnetic metals and some other magnets set the film's thinning and inner displacements and each slab's far face, which DFT holds as they are. r²SCAN+rVV10 in our DFT code (PAW, 480 eV, dipole correction) relaxed up to 6 Å on each side of the interface, and the same atoms of each slab alone, for up to three pairs of endings. The values are those of the pair with the highest work of separation less the cost of its two cuts, which is the potential's less what the bare slabs gain in DFT.", "check_against_measurements": {"summary": "The works were compared with published values for 30 pairs. The 6 pairs of solid elements, whose values rest on estimated surface energies, were 0.27 J/m² off (root mean square), but the 24 of a metal on a carbide, nitride or boride, mostly measured as liquid drops and then raised by 28% (the median by which the solid metals' calculated surface energies exceed their liquids' measured surface tensions), were 1.3 J/m² too high on average, and their differences hardly beat predicting none (1.15 against 1.26 J/m²). The work functions of 41 faces, nearly all of elements, were 0.31 eV off, and 0.11 eV too low on average. Works between other compounds, and the distance, are unchecked. About a fifth of the library was added after this comparison: most of its magnets, ordered alloys and semimetals, every crystal of over 24 atoms, and those with Pr, Nd or a noble gas.", "properties": {"work of separation": {"bar": "missed, with an error in a change of 1.18 J/m², against a bar of 0.45 and 1.44 for predicting no change", "least_change_taken_as_resolved": "1.45 J/m²"}, "contact potential": {"bar": "missed, with an error in a change of 0.41 eV, against a bar of 0.30 and 0.82 for predicting no change", "least_change_taken_as_resolved": "0.45 eV"}}}, "warnings": ["Nothing tests how far the two crystals would react in time, or whether this interface could be grown. Other faces, endings or oxygen contents can give very different values."], "caution": "Some of these results are doubtful; see the notes after them.", "substrate": {"formula": "AuSn4", "space_group": "Ccce", "lattice_lengths_A": [6.533, 11.803, 6.516], "face": "(010)", "cells_in_the_ending": 1, "outer_planes_before_relaxing": "Au, Sn₄ at 1.5 Å (the cut goes through a plane of Au₂, and leaves it partly filled, with Au)", "on_the_relaxed_bare_face": "each element's outermost atom lies at a depth of 0.0 Å for Au and 0.4 Å for Sn", "bare_work_function_eV": 4.35}, "film": {"formula": "TiRu", "space_group": "Pm-3m", "lattice_lengths_A": [3.064, 3.064, 3.064], "face": "(100)", "cells_in_the_ending": 1, "outer_planes_before_relaxing": "Ru, Ti at 1.5 Å", "on_the_relaxed_bare_face": "each element's outermost atom lies at a depth of 0.0 Å for Ru and 1.3 Å for Ti", "note": "The lattice lengths are the unstrained crystal's, and the bare levels the strained film's.", "bare_work_function_eV": 3.96}, "fit": "9 cells of TiRu(100) on 2 of AuSn₄(010), with [001] along [101], in 85.1 Å² and 112 atoms; the film is strained by +0.5% and +0.3% in the plane and +0.0% along its normal", "values": {"work_of_separation_J_per_m2": 3.44, "shortest_distance_across_A": 2.7, "contact_potential_eV": -0.38}, "standard_errors": {}, "definitions": {"work_of_separation_J_per_m2": "The energy to part the interface into two relaxed slabs, with the film still strained.", "shortest_distance_across_A": "The shortest distance between an atom of the substrate and one of the film.", "contact_potential_eV": "The film's work function less the substrate's, on the bare faces that join."}, "search": ["the learned potential PET-MAD, with D3's dispersion, relaxed 32 placings of 2 pairs of endings, and has a work of separation of 3.70 J/m² for this one", "AuSn₄ ends, before relaxing and in one cell of its face, in Au, Sn₄ at 1.5 Å (the cut goes through a plane of Au₂, and leaves it partly filled, with Au)", "TiRu ends, before relaxing and in one cell of its face, in Ru, Ti at 1.5 Å"], "other_endings": ["in the same DFT with TiRu ending in Ti, Ru at 1.5 Å, which ranks 0.45 J/m² behind: contact potential −0.31 eV and work of separation 3.02 J/m², with a bare work function of 4.03 eV for TiRu and Ti–Au nearest across (its joined cell's furthest atom, of Sn, moved 3.72 Å; less sure, for a rearranged joined cell and a slab that may have changed form)"], "bonding": "shortest distance across 2.70 Å (Ru–Sn, the film's atom first); contacts within 1.17 times their covalent radii and 0.7 Å of both atoms' shortest: Ru–Sn 32.9 per nm² at 2.70–2.89 Å, Ru–Au 9.4 per nm² at 2.91–3.03 Å, Ti–Sn 8.2 per nm² at 3.12–3.21 Å, Ti–Au 2.3 per nm² at 3.32–3.38 Å", "structure": {"cell_A": [[6.516, 6.533, 0.0], [-6.516, 6.533, 0.0], [0.0, 0.0, 35.84]], "symbols": "Au Sn Sn Sn Sn Sn Sn Sn Sn Au Au Sn Sn Sn Sn Sn Sn Sn Sn Au Au Sn Sn Sn Sn Sn Sn Sn Sn Au Au Sn Sn Sn Sn Sn Sn Sn Sn Au Ti Ru Ti Ru Ti Ru Ti Ru Ti Ru Ti Ru Ti Ru Ti Ru Ti Ru Ti Ru Ti Ru Ti Ru Ti Ru Ti Ru Ti Ru Ti Ru Ti Ru Ti Ru Ti Ru Ti Ru Ti Ru Ti Ru Ti Ru Ti Ru Ti Ru Ti Ru Ti Ru Ti Ru Ti Ru Ti Ru Ti Ru Ti Ru Ti Ru Ti Ru Ti Ru Ti Ru", "substrate_atoms": 40, "positions_from_the_learned_potential_A": [[-0.0, 13.06, 6.98], [-1.82, 11.2, 7.42], [1.81, 1.85, 7.42], [-1.86, 8.36, 7.36], [1.85, 4.7, 7.36], [5.44, 5.46, 10.23], [1.08, 1.08, 10.23], [-2.18, 8.73, 10.26], [2.18, 4.35, 10.26], [-0.0, 3.27, 11.78], [-3.26, 6.53, 11.78], [-2.08, 7.91, 13.79], [1.6, 5.89, 13.84], [4.77, 4.83, 13.57], [2.02, 2.97, 13.77], [-0.21, 9.41, 16.64], [2.07, 6.96, 16.62], [-2.48, 2.77, 16.56], [2.02, 2.81, 16.64], [4.21, 4.89, 16.41], [-0.0, 6.52, 6.98], [-1.82, 4.67, 7.42], [1.81, 8.38, 7.42], [4.66, 8.36, 7.36], [-4.66, 4.7, 7.36], [-1.07, 5.46, 10.23], [1.08, 7.62, 10.23], [-2.18, 2.19, 10.26], [-4.34, 4.35, 10.26], [-0.0, 9.8, 11.78], [3.26, 6.53, 11.78], [-0.04, 0.84, 13.69], [-4.7, 5.01, 13.64], [-1.32, 4.96, 13.55], [3.88, 8.77, 13.6], [-0.25, 4.9, 16.56], [-0.21, 0.43, 16.59], [-2.49, 7.01, 16.58], [0.76, 8.66, 14.05], [-4.54, 4.9, 16.44], [-0.2, 9.26, 28.86], [1.96, 9.25, 27.46], [-0.21, 9.26, 25.87], [1.96, 9.26, 24.37], [-0.21, 9.26, 22.82], [1.96, 9.25, 21.33], [-0.21, 9.25, 19.75], [1.96, 9.23, 18.35], [-4.55, 4.9, 28.86], [-2.38, 4.9, 27.46], [-4.55, 4.9, 25.87], [-2.38, 4.9, 24.37], [-4.55, 4.9, 22.8], [-2.38, 4.9, 21.32], [-4.56, 4.9, 19.7], [-2.39, 4.9, 18.34], [-2.38, 7.08, 28.86], [-0.21, 7.07, 27.46], [-2.38, 7.08, 25.87], [-0.21, 7.08, 24.37], [-2.38, 7.08, 22.81], [-0.21, 7.08, 21.31], [-2.38, 7.08, 19.72], [-0.21, 7.08, 18.27], [1.97, 7.08, 28.86], [4.14, 7.07, 27.46], [1.96, 7.08, 25.87], [4.14, 7.08, 24.37], [1.96, 7.08, 22.81], [4.14, 7.08, 21.33], [1.96, 7.08, 19.74], [4.15, 7.08, 18.34], [-2.38, 2.73, 28.86], [-0.21, 2.72, 27.46], [-2.38, 2.73, 25.87], [-0.21, 2.72, 24.37], [-2.38, 2.73, 22.81], [-0.21, 2.72, 21.31], [-2.38, 2.71, 19.73], [-0.23, 2.72, 18.28], [-0.2, 4.9, 28.86], [1.96, 4.9, 27.46], [-0.21, 4.9, 25.87], [1.96, 4.9, 24.37], [-0.21, 4.9, 22.8], [1.96, 4.9, 21.33], [-0.22, 4.9, 19.71], [1.96, 4.89, 18.37], [4.14, 4.9, 28.86], [-0.21, 11.43, 27.46], [4.14, 4.9, 25.87], [-0.21, 11.43, 24.37], [4.13, 4.9, 22.81], [-0.21, 11.43, 21.34], [4.14, 4.9, 19.71], [-0.2, 11.45, 18.4], [-0.2, 0.55, 28.86], [-4.55, 7.07, 27.46], [-0.21, 0.55, 25.87], [-4.55, 7.08, 24.37], [-0.21, 0.54, 22.82], [-4.55, 7.08, 21.33], [-0.21, 0.55, 19.74], [-4.57, 7.11, 18.34], [1.97, 2.73, 28.86], [-2.38, 9.25, 27.46], [1.96, 2.73, 25.87], [-2.38, 9.26, 24.37], [1.96, 2.73, 22.81], [-2.38, 9.25, 21.33], [1.96, 2.72, 19.74], [-2.37, 9.25, 18.35]], "relaxed_positions_A": [[-0.0, 13.06, 6.98], [-1.82, 11.2, 7.42], [1.81, 1.85, 7.42], [-1.86, 8.36, 7.36], [1.85, 4.7, 7.36], [5.44, 5.46, 10.23], [1.08, 1.08, 10.23], [-2.18, 8.73, 10.26], [2.18, 4.35, 10.26], [0.0, 3.27, 11.78], [-3.26, 6.53, 11.78], [-2.01, 8.14, 13.64], [1.48, 5.85, 13.78], [4.76, 4.91, 13.54], [1.99, 2.98, 13.8], [-0.18, 9.43, 16.64], [2.11, 6.92, 16.63], [-2.46, 2.8, 16.6], [2.07, 2.84, 16.68], [4.25, 4.91, 16.4], [-0.0, 6.52, 6.98], [-1.82, 4.67, 7.42], [1.81, 8.38, 7.42], [4.66, 8.36, 7.36], [-4.66, 4.7, 7.36], [-1.07, 5.46, 10.23], [1.08, 7.62, 10.23], [-2.18, 2.19, 10.26], [-4.34, 4.35, 10.26], [0.0, 9.8, 11.78], [3.26, 6.53, 11.78], [-0.03, 0.9, 13.82], [-4.81, 5.09, 13.61], [-1.46, 5.02, 13.5], [3.96, 8.76, 13.59], [-0.21, 4.91, 16.6], [-0.16, 0.43, 16.66], [-2.44, 7.02, 16.57], [0.93, 8.74, 14.08], [-4.51, 4.94, 16.44], [-0.18, 9.26, 28.88], [1.99, 9.26, 27.48], [-0.19, 9.26, 25.89], [1.99, 9.26, 24.39], [-0.19, 9.26, 22.85], [1.99, 9.26, 21.36], [-0.17, 9.25, 19.8], [1.98, 9.23, 18.37], [-4.53, 4.91, 28.88], [-2.36, 4.9, 27.48], [-4.53, 4.91, 25.89], [-2.36, 4.91, 24.39], [-4.53, 4.91, 22.84], [-2.36, 4.91, 21.36], [-4.53, 4.91, 19.76], [-2.35, 4.91, 18.39], [-2.36, 7.09, 28.88], [-0.19, 7.08, 27.48], [-2.36, 7.09, 25.89], [-0.19, 7.09, 24.39], [-2.36, 7.08, 22.85], [-0.18, 7.09, 21.36], [-2.35, 7.1, 19.78], [-0.19, 7.1, 18.31], [1.99, 7.09, 28.88], [4.16, 7.08, 27.48], [1.99, 7.09, 25.89], [4.16, 7.09, 24.39], [1.99, 7.08, 22.85], [4.16, 7.09, 21.37], [1.99, 7.09, 19.79], [4.19, 7.1, 18.38], [-2.36, 2.73, 28.88], [-0.19, 2.73, 27.48], [-2.36, 2.73, 25.89], [-0.19, 2.73, 24.39], [-2.36, 2.73, 22.85], [-0.18, 2.73, 21.36], [-2.35, 2.73, 19.78], [-0.19, 2.73, 18.32], [-0.18, 4.91, 28.88], [1.99, 4.9, 27.48], [-0.19, 4.91, 25.89], [1.99, 4.91, 24.39], [-0.19, 4.91, 22.85], [1.99, 4.91, 21.37], [-0.18, 4.91, 19.78], [1.99, 4.9, 18.42], [4.16, 4.91, 28.88], [-0.19, 11.44, 27.48], [4.16, 4.91, 25.89], [-0.19, 11.44, 24.39], [4.16, 4.91, 22.84], [-0.18, 11.44, 21.37], [4.17, 4.91, 19.78], [-0.17, 11.45, 18.44], [-0.18, 0.55, 28.88], [-4.53, 7.08, 27.48], [-0.19, 0.55, 25.89], [-4.53, 7.09, 24.39], [-0.18, 0.55, 22.85], [-4.53, 7.09, 21.36], [-0.18, 0.57, 19.81], [-4.53, 7.12, 18.37], [1.99, 2.73, 28.88], [-2.36, 9.26, 27.48], [1.99, 2.73, 25.89], [-2.36, 9.26, 24.39], [1.99, 2.73, 22.85], [-2.35, 9.26, 21.37], [1.99, 2.72, 19.8], [-2.32, 9.26, 18.39]], "largest_force_eV_per_A": 0.035}, "notes_on_the_results": {"warnings": ["The joined cell has rearranged, moving an atom of Sn in AuSn₄ by 3.9 Å, and another search could end elsewhere.", "In the joined cell, through much of the slab of AuSn₄, some distances between neighbours have changed by about 0.8 Å beyond any strain, so it may no longer have the structure that is named."]}, "run_times": ["structure search with the learned potential PET-MAD and D3 (112 atoms): 302 s on 16 vCPUs (AMD EPYC).", "r²SCAN+rVV10 relaxation of a slab in our DFT code, 5 runs (40 to 112 atoms): 52 to 349 s each on 16 vCPUs (Intel Xeon).", "r²SCAN+rVV10 single point of a slab in our DFT code, 5 runs (40 to 112 atoms): 52 to 545 s each on 16 vCPUs (Intel Xeon)."]}